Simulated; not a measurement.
{"formula": "TiCrGaC", "space_group": "P6_3mc", "property": "electric field gradients and quadrupole couplings", "method": {"name": "r²SCAN", "program": "dft", "known_error": "In our tests on 74 crystals, none a known magnet or with a U, 83 quadrupole couplings lay typically 10% from the measured ones, but small ones can be far off, and in four salts with nearly degenerate d orbitals Fe's Mössbauer splittings were mostly 1.6 to 3 times too large."}, "notes": ["The gradients are for atoms at rest. Vzz is the tensor's principal value of largest size. A coupling is the size of eQVzz/h, for the isotope's tabulated quadrupole moment Q (Stone, IAEA, INDC(NDS)-0833, 2021).", "The gradients are those of the magnetic state, whose order, uneven filling of the orbitals or slight distortion can give a site a gradient or an asymmetry that the structure's symmetry forbids. Where it makes a site's atoms differ, the largest is given. An NQR line leaves out the hyperfine field of that order, which would split it.", "The remaining notes are on the crystal's structure and ground state.", "r²SCAN puts the magnetic metals Cr, Fe and Co too low in energy beside many of their compounds, so one that has been made can seem unstable, most of all where that element is among its competing phases.", "r²SCAN can give a metal moments that are too large, or that the real one lacks, and can choose the wrong order."], "caution": "Some of these results are doubtful; see the notes after them.", "structure": {"cell": {"a": 2.987, "c": 12.886}, "sites": [["Ti", "2b", "1/3", "2/3", 0], ["Cr", "2b", "1/3", "2/3", 0.3287], ["Ga", "2b", "1/3", "2/3", 0.6701], ["C", "2a", 0, 0, 0.4081]], "relaxed_in": "r²SCAN", "starting_structure": "a calculated one from the Open Quantum Materials Database"}, "values": {"sites": {"Ti": {"Vzz_1e21_V_per_m2": 2.56, "asymmetry": 0.02, "isotope": "49Ti", "quadrupole_coupling_size_MHz": 15.3, "highest_NQR_line_MHz": 3.27}, "Cr": {"Vzz_1e21_V_per_m2": 0.85, "asymmetry": 0.86, "isotope": "53Cr", "quadrupole_coupling_size_MHz": 3.07, "highest_NQR_line_MHz": 1.72}, "Ga": {"Vzz_1e21_V_per_m2": -13.9, "asymmetry": 0.12, "Vzz_axis": "along c", "isotope": "69Ga", "quadrupole_coupling_size_MHz": 57.3, "highest_NQR_line_MHz": 28.7}, "C": {"Vzz_1e21_V_per_m2": 0.23, "asymmetry": 0.78}}}, "ground_state": {"method": "r²SCAN", "program": "dft", "energy_above_hull_meV_per_atom": 80, "magnetic_order": "antiferromagnetic"}, "notes_on_the_results": {"notes": ["Among the atoms of Ga, Vzz lies along 4 different directions.", "By Löwdin's projections, Ga's p orbital along the axis of Vzz holds 1.02 electrons, and the two across it 0.66 each on average. These counts move charge from anions to cations, so they compare only between sites with like neighbours, and to about 0.03 electron. In our tests such counts followed large changes of a gradient, but not always those of about 10%.", "At Ti, Cr and C, a coarser mesh of k-points may change the gradient by up to a quarter, or by 0.04 × 10²¹ V/m² where it is small.", "Where the asymmetry is near 1, Vzz's sign and axis say little.", "The remaining notes are on the crystal's structure and ground state.", "A non-collinear magnetic order, of which none was calculated, is likely to be lower.", "In its magnetic order, a distortion strains the crystal by up to 0.2% and shifts atoms by up to 0.01 Å, which is averaged out in the structure that is given."]}, "run_times": {"this_property": ["r²SCAN single point with electric field gradients, 2 runs (32 atoms, spin-polarised): 2.0 min (144 k-points) and 4.0 min (252 k-points) on 16 vCPUs (AMD EPYC).", "r²SCAN single point (32 atoms, 256 k-points, spin-polarised): 3.6 min on 16 vCPUs (AMD EPYC).", "Together these used 2.6 vCPU-hours."]}}